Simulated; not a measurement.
{"formula": "CeTeCl", "space_group": "P4/nmm", "property": "electric field gradients and quadrupole couplings", "method": {"name": "r²SCAN+rVV10", "program": "dft", "known_error": "In our tests on 74 crystals, none a known magnet or with a U, 83 quadrupole couplings lay typically 10% from the measured ones, but small ones can be far off, and in four salts with nearly degenerate d orbitals Fe's Mössbauer splittings were mostly 1.6 to 3 times too large."}, "notes": ["The gradients are for atoms at rest. Vzz is the tensor's principal value of largest size. A coupling is the size of eQVzz/h, for the isotope's tabulated quadrupole moment Q (Stone, IAEA, INDC(NDS)-0833, 2021).", "Spin–orbit coupling is left out, which can move the gradients at and beside Ce and Te. In our tests it moved some heavy elements' by next to nothing, and Bi's in Bi₂Se₃ by over half.", "The gradients are those of the magnetic state, whose order, uneven filling of the orbitals or slight distortion can give a site a gradient or an asymmetry that the structure's symmetry forbids. Where it makes a site's atoms differ, the largest is given. An NQR line leaves out the hyperfine field of that order, which would split it.", "The remaining notes are on the crystal's structure and ground state.", "r²SCAN leaves the 4f electron of trivalent Ce at the Fermi level, which can make an insulator a metal. A partly filled 4f shell has several states in r²SCAN, and a calculation can end in one that is up to 0.1 eV per atom above the lowest.", "The ground state leaves out spin–orbit coupling, which may narrow its gap.", "Beside the open 4f shell of trivalent Ce, Eu or Yb, the gap in r²SCAN+rVV10 usually opens at the 4f levels, and was 4 to 8 times too narrow in our tests on five oxides.", "r²SCAN+rVV10 can choose the wrong magnetic order, or give one to a crystal that really has none."], "caution": "The crystal's structure or ground state is in some doubt; see the notes after the results.", "values": {"sites": {"Ce": {"Vzz_1e21_V_per_m2": null}, "Te": {"Vzz_1e21_V_per_m2": -9.11, "asymmetry": 0.0}, "Cl": {"Vzz_1e21_V_per_m2": 4.63, "asymmetry": 0.0, "Vzz_axis": "along c", "isotope": "35Cl", "quadrupole_coupling_size_MHz": 9.16, "highest_NQR_line_MHz": 4.58}}}, "structure": {"origin_choice": 2, "cell": {"a": 4.493, "c": 8.219}, "sites": [["Ce", "2c", 0.25, 0.25, 0.2405], ["Te", "2c", 0.25, 0.25, 0.6381], ["Cl", "2a", 0.75, 0.25, 0]], "relaxed_in": "r²SCAN+rVV10", "starting_structure": "a calculated one from the Materials Project"}, "ground_state": {"method": "r²SCAN+rVV10", "program": "dft", "energy_above_hull_meV_per_atom": 0, "magnetic_order": "antiferromagnetic", "kind_of_order_is_decided_in_this_method": false}, "notes_on_the_results": {"notes": ["In 10²¹ V/m², Vzz comes out as −1.16 (asymmetry 0.00) at Ce. That isn't given as a value, since the f shell may be partly filled, and this calculation can't be relied on for which of its orbitals are filled.", "By Löwdin's projections, Cl's p orbital along the axis of Vzz holds 1.76 electrons, and the two across it 1.82 each on average. These counts move charge from anions to cations, so they compare only between sites with like neighbours, and to about 0.03 electron. In our tests an imbalance of under 0.2 electron followed the gradient poorly.", "The remaining notes are on the crystal's structure and ground state.", "The magnetic order is undecided, since the lowest states are too close to rank with confidence.", "The gap depends on the order: in r²SCAN+rVV10 and on the same k-points, another state, with a net moment of 1.0 μB per formula unit, has a gap that is 0.09 eV narrower."]}, "run_times": {"this_property": ["r²SCAN+rVV10 single point with electric field gradients (12 atoms, 120 k-points, spin-polarised): 1.9 min on 16 vCPUs (AMD EPYC).", "r²SCAN+rVV10 single point (12 atoms, 120 k-points, spin-polarised): 1.8 min on 16 vCPUs (AMD EPYC).", "Together these used 59 vCPU-minutes."]}}